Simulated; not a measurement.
{"material": "MgAl₂S₄ on BiBrTe", "family": "stacked monolayers of unlike semiconductors", "design": {"first": "BiBrTe", "second": "MgAl2S4"}, "what": "The band offsets of one monolayer on another. The barrier for an electron is the second sheet's conduction edge less the first's, and for a hole the first's valence edge less the second's. Where a sheet's two faces are of different elements, the one named last faces the other sheet. A polar sheet's free structure may be given either way up. No sheet's stability was tested. Structures are Cartesian, in Å.", "method": "The programs are VASP 6.6.1 (our patched build r9) and our DFT code, both without spin polarisation. Each free sheet is relaxed in r²SCAN+rVV10 in VASP, within its structure type, after a rough relaxation in PBEsol. Its band edges against the vacuum are from HSE06 in VASP, plus a shift by spin–orbit coupling. Its r²SCAN edges, which are given for comparison, are also VASP's, without the coupling. For BiBrTe, the spin–orbit shift is the difference between HSE06's bands with and without the coupling, in our DFT code. That sheet's bands are then interpolated onto a finer k-mesh, with the help of r²SCAN's bands with the coupling, also from our DFT code. The rise in the vacuum level across BiBrTe is from HSE06 in VASP, plus what the coupling adds to it in our DFT code's HSE06. For MgAl₂S₄, the spin–orbit shift is from r²SCAN in VASP. A slightly strained common cell gives the spacing, the binding and the dipole that joining makes, which is added to the offsets. The stack is relaxed in r²SCAN+rVV10 in VASP, with no dipole correction. Its binding and dipole are from single points in r²SCAN+rVV10 in our DFT code, with a dipole correction and without spin–orbit coupling. The common cell stands for a twisted or incommensurate stack, on which the spacing and binding depend. The sheets' mixing of states and screening of each other are left out, as are excitons, and an alloy is one ordered cell. The check against measurements used only VASP, with spin–orbit shifts from r²SCAN, so the steps in our DFT code are untested against measurement.", "check_against_measurements": {"summary": "No barrier for electrons was scored against a measurement in this family. Five between dichalcogenides of Mo, W or Pt were missed by 0.07 eV on average (Baranowski 2017, Li 2021, Catanzaro 2023, Zhao 2024, Zhang 2025). The one that was found for another sheet, from MoS₂ into BN, is converted from two measurements for holes that disagree (Xing 2020, Huberich 2026), and the calculation is 1.3 eV under their mean. The barrier for holes failed its check, mostly through doubtful measurements that it missed by up to 2.8 eV, as from WSe₂ into SnS₂ (Zribi 2019). It was 0.4 to 0.5 eV too small into BN from three dichalcogenides (Ulstrup 2019, Sushko 2020, Magorrian 2022), and 0.4 too large from MoSe₂ into PbI₂ (Xiao 2020). From WS₂ into GaS it is 0.97 eV, against 0.58 for stoichiometric GaS and 0.92 for a sulphur-poor film (Lu 2021). The least change below is a guess from those misses. No binding energy was checked.", "properties": {"barrier for electrons": {"bar": "unchecked", "least_change_taken_as_resolved": "0.6 eV"}}, "failed": {"barrier for holes": "an error in a change of 1.12 eV, against a bar of 0.35 and 1.07 for predicting no change, mostly through three doubtful measurements among nine"}}, "caution": "Some of these results are doubtful; see the notes after them.", "first": {"name": "BiBrTe", "formula": "BiTeBr", "structure_type": "octahedra, like CdI₂", "edges_against_the_facing_vacuum_eV": {"r2SCAN": {"valence": -5.971, "conduction": -3.974}, "HSE06": {"valence": -6.179, "conduction": -3.907}, "HSE06_with_spin_orbit_shift": {"valence": -5.849, "conduction": -4.624}}, "edges_in_this_cell's_zone": ["0.24 Å⁻¹ from Γ", "Γ"], "gap_eV": 1.226, "least_direct_gap_eV": 1.325, "vacuum_rise_from_far_to_facing_side_eV": -1.069, "before_relaxing": {"symbols": ["Br", "Bi", "Te"], "cell": [[4.0326, 0.0, 0.0], [-2.0163, 3.492334, 0.0], [0.0, 0.0, 17.483081]], "positions": [[0.0, 2.328223, 7.0], [0.0, 0.0, 8.591157], [2.0163, 1.164111, 10.483081]]}, "relaxed": {"symbols": ["Br", "Bi", "Te"], "cell": [[4.280194, 0.0, 0.0], [-2.140097, 3.706757, 0.0], [0.0, 0.0, 17.579722]], "positions": [[-0.0, 2.471171, 7.0], [-0.0, 0.0, 8.828595], [2.140097, 1.235586, 10.579722]]}}, "second": {"name": "MgAl2S4", "formula": "MgAl2S4", "structure_type": "octahedra between two planes of tetrahedra", "edges_against_the_facing_vacuum_eV": {"r2SCAN": {"valence": -5.553, "conduction": -3.004}, "HSE06": {"valence": -5.929, "conduction": -2.881}, "HSE06_with_spin_orbit_shift": {"valence": -5.899, "conduction": -2.881}}, "edges_in_this_cell's_zone": ["Γ", "M"], "gap_eV": 3.018, "least_direct_gap_eV": 3.237, "vacuum_rise_from_far_to_facing_side_eV": -0.0, "before_relaxing": {"symbols": ["Mg", "S", "Al", "S", "Al", "S", "S"], "cell": [[3.715232, 0.0, 0.0], [-1.857616, 3.217485, 0.0], [0.0, 0.0, 23.038373]], "positions": [[0.0, 0.0, 11.519186], [-0.0, 2.14499, 10.138035], [-0.0, 2.14499, 7.967679], [1.857616, 1.072495, 12.900337], [1.857616, 1.072495, 15.070693], [0.0, 0.0, 7.0], [0.0, 0.0, 16.038372]]}, "relaxed": {"symbols": ["Mg", "S", "Al", "S", "Al", "S", "S"], "cell": [[3.6778, 0.0, 0.0], [-1.8389, 3.185068, 0.0], [0.0, 0.0, 22.991426]], "positions": [[0.0, 0.0, 11.495713], [-0.0, 2.123379, 10.111002], [-0.0, 2.123379, 7.956874], [1.8389, 1.061689, 12.880424], [1.8389, 1.061689, 15.034552], [0.0, 0.0, 7.0], [0.0, 0.0, 15.991426]]}}, "alignment": "type I, with both carriers lowest in BiBrTe", "barriers_from_first_into_second_eV": {"electron": 1.677, "hole": 0.116}, "stack": {"principal_strains": [[-0.0039, -0.0039], [0.0039, 0.0039]], "spacing_A": 3.719, "rigid_binding_meV_per_A2": 10.95, "rise_of_second_sheet_by_the_dipole_eV": -0.066, "before_relaxing": {"symbols": ["Br", "Bi", "Te", "Br", "Bi", "Te", "Br", "Bi", "Te", "Mg", "S", "Al", "S", "Al", "S", "S", "Mg", "S", "Al", "S", "Al", "S", "S", "Mg", "S", "Al", "S", "Al", "S", "S", "Mg", "S", "Al", "S", "Al", "S", "S"], "cell": [[7.384614, 0.0, 0.0], [3.692307, 6.395263, 0.0], [0.0, 0.0, 30.063148]], "positions": [[2.461538, 0.0, 7.0], [0.0, 0.0, 8.828595], [4.923076, 4.263509, 10.579722], [6.153844, 2.131754, 7.0], [3.692307, 2.131754, 8.828595], [4.923076, 0.0, 10.579722], [2.461538, 4.263509, 7.0], [7.384614, 4.263509, 8.828595], [1.230769, 2.131754, 10.579722], [2.156153, 3.367631, 18.567435], [4.002307, 2.301754, 19.952146], [4.002307, 2.301754, 22.106274], [2.156153, 1.235877, 17.182724], [2.156153, 1.235877, 15.028596], [2.156153, 3.367631, 23.063148], [2.156153, 3.367631, 14.071722], [5.84846, 3.367631, 18.567435], [7.694614, 2.301754, 19.952146], [7.694614, 2.301754, 22.106274], [5.84846, 1.235877, 17.182724], [5.84846, 1.235877, 15.028596], [5.84846, 3.367631, 23.063148], [5.84846, 3.367631, 14.071722], [0.31, 0.17, 18.567435], [5.848461, 5.499386, 19.952146], [5.848461, 5.499386, 22.106274], [4.002307, 4.433509, 17.182724], [4.002307, 4.433509, 15.028596], [0.31, 0.17, 23.063148], [0.31, 0.17, 14.071722], [4.002307, 0.17, 18.567435], [9.540767, 5.499386, 19.952146], [9.540767, 5.499386, 22.106274], [7.694613, 4.433509, 17.182724], [7.694613, 4.433509, 15.028596], [4.002307, 0.17, 23.063148], [4.002307, 0.17, 14.071722]]}, "relaxed": {"symbols": ["Br", "Bi", "Te", "Br", "Bi", "Te", "Br", "Bi", "Te", "Mg", "S", "Al", "S", "Al", "S", "S", "Mg", "S", "Al", "S", "Al", "S", "S", "Mg", "S", "Al", "S", "Al", "S", "S", "Mg", "S", "Al", "S", "Al", "S", "S"], "cell": [[7.384614, 0.0, 0.0], [3.692307, 6.395263, 0.0], [0.0, 0.0, 30.301435]], "positions": [[2.465387, 3e-06, 7.0], [-0.001179, 0.000122, 8.82939], [4.917617, 4.268592, 10.589874], [6.150482, 2.135983, 7.000147], [3.691806, 2.131639, 8.828592], [4.929604, -0.000809, 10.586228], [9.842744, 4.259801, 7.000361], [7.384543, 4.263528, 8.828653], [1.226712, 2.127644, 10.591915], [2.1634, 3.367412, 18.808031], [4.001514, 2.301766, 20.191715], [4.000183, 2.301769, 22.350011], [2.15561, 1.237174, 17.41971], [2.153057, 1.237205, 15.263613], [2.154099, 3.366879, 23.300921], [2.158041, 3.370607, 14.307017], [5.855836, 3.367267, 18.8083], [7.693725, 2.30193, 20.192228], [7.692507, 2.301825, 22.350358], [5.849228, 1.23584, 17.41935], [5.84918, 1.235005, 15.263264], [5.846238, 3.366914, 23.300911], [5.852263, 3.364008, 14.31007], [0.31714, 0.169588, 18.808728], [5.847689, 5.49938, 20.192017], [5.846444, 5.499486, 22.350385], [4.003463, 4.434396, 17.418671], [4.002876, 4.434327, 15.262206], [0.308038, 0.169488, 23.301293], [0.30862, 0.169081, 14.301555], [4.009465, 0.169588, 18.8084], [9.539917, 5.499369, 20.192238], [9.538716, 5.499457, 22.350516], [7.695245, 4.434037, 17.420324], [7.694956, 4.432914, 15.264644], [4.000183, 0.169479, 23.301435], [3.99615, 0.170983, 14.316293]]}}, "notes_on_the_results": {"warnings": ["One barrier is too near zero for this method to settle the type of alignment.", "MgAl₂S₄ isn't polar when free, but distorts in the stack. By our DFT code's single point on that sheet alone, the vacuum level then falls by 0.04 eV across it (3% of the smaller gap), from the first sheet's side to the second's. The dipole and the barriers leave that step out. It may be an artefact of relaxing a polar stack with no dipole correction."]}, "run_times": ["HSE06 bands of a free sheet in our DFT code, on 12×12 k-points (3 atoms): 24 s on 16 vCPUs (Intel Xeon).", "HSE06 bands of a free sheet with spin–orbit coupling in our DFT code, on 12×12 k-points (3 atoms): 322 s on 16 vCPUs (AMD EPYC).", "r²SCAN bands of a free sheet with spin–orbit coupling in our DFT code, on 24×24 k-points (3 atoms): 55 s on 16 vCPUs (Intel Xeon).", "single point in r²SCAN+rVV10, in our DFT code, 3 runs (9 to 37 atoms): 20 to 21 s each on 8 vCPUs (AMD EPYC, Intel Xeon)."]}